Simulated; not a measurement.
{"formula": "FePd2Au", "space_group": "R3m", "property": "magnetic ground state among collinear orders", "method": {"name": "r²SCAN", "program": "dft", "known_error": "On metals of V to Ni other than oxides and halides in our tests, it told rightly whether a magnet has a net moment or is an antiferromagnet in 82 of 96, made strong magnets' net moments 14% too large on average, and gave moments to 13 of 22 that have no magnetic order. Its competing phases and elements may have used any of our builds. Put on one zero, their energies agreed within 0.13 meV per atom in nine of ten, but about one magnetic run in fifty ended in another state."}, "notes": ["The moments are spins alone, and a site's is that within a sphere whose radius is about 0.4 of its atom's shortest bond.", "A label such as Pd1 counts that element's sites, in the structure's order.", "The values with spin–orbit coupling rest on a further run, with no atom moved and the spins started along c. All the others leave it out.", "Moments that are too large can reverse the polarisation's sign, as they do in iron.", "r²SCAN puts the magnetic metals Cr, Fe and Co too low in energy beside many of their compounds, so one that has been made can seem unstable, most of all where that element is among its competing phases.", "In our tests r²SCAN made most magnetic metals' net moments too large, a few by over half. A weak moment can be several times too large, and even a large one may not be real."], "caution": "Some of these results are doubtful; see the notes after them.", "values": {"magnetic_order": "ferromagnetic", "kind_of_order_is_decided_in_this_method": false, "net_moment_μB_per_formula_unit": 3.79, "magnetisation_T": 0.73, "site_moments_μB": {"Fe": 3.33, "Pd1": 0.29, "Pd2": 0.28}, "spin_polarisation_at_fermi_level_percent": -54, "with_spin_orbit": {"sizes_of_spin_moments_μB": {"Fe": 3.33, "Pd": 0.29}, "net_spin_moment_μB_per_formula_unit": 3.8}, "without_it_on_the_same_k_points": {"sizes_of_spin_moments_μB": {"Fe": 3.33, "Pd": 0.29}, "net_spin_moment_μB_per_formula_unit": 3.81}, "list_of_orders": [{"order": "spins opposed in none of the Fe–Fe pairs at 2.79 Å, none at 4.84 Å and all at 9.09 Å", "energy_meV_per_magnetic_atom": -6.3}, {"order": "spins opposed in none of the Fe–Fe pairs at 2.79 Å, none at 4.84 Å and half at 9.09 Å", "energy_meV_per_magnetic_atom": -4.6}, {"order": "parallel spins", "energy_meV_per_magnetic_atom": 0}, {"order": "spins opposed in 1/3 of the Fe–Fe pairs at 2.79 Å, 2/3 at 4.84 Å and 5/6 at 9.09 Å", "energy_meV_per_magnetic_atom": 100}]}, "structure": {"cell": {"a": 2.79, "c": 26.87}, "sites": [["Fe", "3a", 0, 0, 0], ["Pd", "3a", 0, 0, 0.4095], ["Pd", "3a", 0, 0, 0.5905], ["Au", "3a", 0, 0, 0.1669]], "relaxed_in": "r²SCAN", "starting_structure": "a calculated one from the Alexandria database"}, "ground_state": {"method": "r²SCAN", "program": "dft", "energy_above_hull_meV_per_atom": 70}, "notes_on_the_results": {"notes": ["By their coarse meshes of k-points, the list's energies can be several meV off.", "The polarisation is averaged over about 0.1 eV, and is negative since it favours the minority spin.", "The crystal lies 70 meV per atom above another structure of this formula, one from OQMD in space group P4/mmm.", "The magnetic order is undecided, since the lowest states are too close to rank with confidence. One of them has opposed spins and no net moment, and the values are for another.", "This is the lowest state found from eight collinear starts. The list's distances and energies, per Fe, are from rougher runs with fewer k-points, on the structure relaxed from parallel spins. With the full k-points, and relaxed only where that promised a gain, the best other state lies 1.8 meV per Fe higher. The list leaves out further states, from +193 up."]}}